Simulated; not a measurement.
{"material": "amorphous Zr₆₉Si₂₅Hf₆ oxide", "nominal_atomic_percent": {"Hf": 2.0, "O": 66.67, "Si": 8.33, "Zr": 23.0}, "how_its_cells_were_made": "The learned potential PET-MAD-S 1.6 cooled 6 melts of about 100 atoms (starting temperature 3900 to 4400 K) at 86 to 96 K/ps, with its pressure corrected to DFT's, to 45% of their starting temperature, and then to 300 K in a few ps. VASP, in r²SCAN+rVV10 without spin, then relaxed each glass's atoms and volume at 0 K. Springs kept the hot anions from pairing. So fast a quench leaves more disorder than a real glass has, and the composition may really crystallise or unmix.", "cell": "Number 2 of 6. One cell's values scatter about the glass's.", "atoms_in_the_cell": {"Hf": 2, "O": 68, "Si": 9, "Zr": 23}, "structure": {"method": "A learned potential's quench, last relaxed in r²SCAN+rVV10 by our DFT code.", "cubic_cell_side_angstrom": 10.927, "positions_angstrom": {"Hf": [[8.04, 3.43, 1.83], [1.57, 6.24, 4.93]], "O": [[4.71, 9.8, 2.94], [4.41, 3.82, 10.81], [10.55, 6.6, 0.83], [8.25, 0.16, 6.87], [5.07, 4.15, 7.35], [2.88, 3.92, 8.81], [2.83, 10.56, 4.45], [0.41, 3.5, 1.57], [10.6, 8.91, 9.4], [0.01, 1.01, 6.99], [0.26, 3.74, 9.8], [7.43, 10.41, 2.91], [5.88, 6.83, 6.82], [6.2, 3.82, 2.42], [5.65, 5.62, 4.26], [4.12, 1.78, 8.8], [0.77, 0.89, 1.82], [0.98, 8.45, 4.71], [2.38, 2.09, 10.75], [8.2, 10.23, 9.33], [10.24, 5.74, 8.71], [2.2, 5.51, 10.82], [10.63, 6.18, 5.78], [9.19, 4.46, 3.15], [9.37, 1.88, 2.85], [2.41, 2.28, 3.42], [6.41, 7.18, 9.32], [7.22, 1.62, 1.34], [2.26, 9.27, 2.31], [3.49, 7.18, 4.84], [8.19, 6.51, 4.88], [5.78, 8.8, 0.71], [1.51, 6.93, 2.86], [1.62, 7.27, 8.42], [4.62, 6.47, 0.54], [6.33, 8.16, 4.21], [3.26, 4.74, 2.05], [7.54, 3.8, 5.55], [10.21, 0.97, 9.62], [7.85, 4.91, 0.19], [7.27, 6.6, 2.39], [10.44, 2.93, 5.24], [9.32, 10.53, 0.89], [4.23, 9.25, 9.6], [3.76, 10.79, 0.81], [7.61, 5.19, 8.12], [3.48, 9.51, 6.57], [8.26, 7.75, 7.44], [9.41, 3.28, 7.52], [6.24, 10.28, 5.33], [2.54, 5.41, 6.54], [10.7, 9.34, 6.75], [8.77, 9.28, 4.63], [8.13, 8.02, 0.03], [5.97, 1.59, 6.66], [1.12, 3.44, 7.17], [6.21, 0.21, 10.55], [2.68, 1.08, 6.72], [7.59, 2.57, 9.16], [1.78, 8.54, 10.75], [1.01, 4.69, 3.81], [1.77, 10.04, 8.49], [4.65, 1.52, 2.57], [0.27, 0.36, 4.3], [5.85, 10.21, 7.87], [3.97, 3.7, 5.12], [10.59, 8.9, 2.43], [9.25, 2.76, 0.23]], "Si": [[3.49, 2.83, 9.87], [1.31, 8.63, 9.2], [6.86, 6.61, 3.93], [7.07, 6.7, 7.91], [10.7, 2.61, 6.82], [6.66, 0.14, 6.74], [7.23, 9.53, 4.24], [1.09, 8.48, 3.06], [3.68, 5.15, 0.52]], "Zr": [[3.22, 3.0, 6.96], [6.77, 6.6, 0.5], [5.8, 0.11, 1.62], [3.73, 10.65, 8.18], [6.89, 3.27, 7.35], [8.13, 1.08, 10.48], [1.34, 10.57, 5.88], [9.8, 10.56, 8.16], [9.97, 8.51, 0.39], [4.41, 3.44, 3.17], [9.66, 10.87, 2.84], [9.16, 4.22, 9.49], [9.2, 4.63, 5.06], [3.67, 8.82, 0.63], [6.43, 9.29, 9.72], [0.95, 5.4, 1.61], [4.23, 9.08, 4.76], [4.56, 5.64, 5.96], [9.56, 7.9, 5.97], [2.78, 0.44, 2.57], [0.38, 2.05, 0.07], [1.22, 5.26, 8.62], [0.44, 2.58, 3.39]]}}, "density": {"method": "The volume that VASP's r²SCAN+rVV10 gave after the learned potential's quench.", "known_error": "It was 4% from the measured density (root mean square) in 45 oxide glasses and dense films.", "g_per_cm3": 4.83}, "thermal_conductivity": {"method": "Calculated by the harmonic theory of Allen and Feldman, in r²SCAN+rVV10 without spin, by our plane-wave PAW DFT code. That relaxed the cell's atoms again at its volume, to 0.003 eV/Å, and found its force constants by perturbation theory, at 500 eV and Γ. They were interpolated to 4×4×4 wavevectors, with the long-ranged forces of the Born charges. A mode's diffusivity sums its couplings to the others by the heat flux, and we gave that sum's delta function a Gaussian's standard deviation of 1.2 meV, which is four spacings of the lower half of the modes. The modes have Bose–Einstein statistics, and the structure is frozen at every temperature. Anharmonicity, the long free paths of sound waves, any electrons' heat and a film's interfaces are left out.", "known_error": "It usually reads low, and it failed its check on films. For about 55 bulk oxide glasses at room temperature, it gave a median 0.8 of the measured value, and 0.65 to 1.1 for eight in ten. About a quarter of those were measured as diffusivities, which we multiplied by our own heat capacities. For 19 oxide and nitride films the median was 0.8 too, but that range was 0.5 to 1.6, and it predicted the changes between one laboratory's films no better than assuming none. In–Zn and In–Ga–Zn oxides read 0.45 to 0.75, and no oxide of Hf or Zr could be checked. Other temperatures are nearly unchecked, and the cold values can be much lower still, as Si₃N₄'s was at 100 K.", "at_300_k_w_per_m_k": 0.882, "along_x_y_and_z_at_300_k_w_per_m_k": [0.88, 0.885, 0.881], "by_temperature_w_per_m_k": {"100 K": 0.44, "150 K": 0.613, "200 K": 0.734, "250 K": 0.82, "300 K": 0.882, "400 K": 0.961, "500 K": 1.01, "600 K": 1.03}}, "dielectric_response": {"method": "Perturbation theory in r²SCAN+rVV10 by our DFT code, on a shifted 2×2×2 mesh, with the ions' part from the harmonic modes at Γ. One soft mode can dominate that part in a cell.", "known_error": "These weren't themselves checked against measurements. In 356 oxide cells both constants were a median 2% above those of a method in VASP, whose static constant erred by about 25% against measured oxides. That one was 1.6 to 1.8 times too high for five of nine films with much La or Zr, and only 0.4 to 0.6 of the four highest measured constants, those of Nb₂O₅, SrTa₂O₆, LaLuO₃ and a bismuth borate.", "electronic_dielectric_constant": 3.95, "static_dielectric_constant": 16.0, "mean_born_charges_e": {"Hf": 5.0, "O": -2.31, "Si": 3.53, "Zr": 5.03}}, "run_times": ["r²SCAN+rVV10 relaxation, perturbation theory with a field and Allen–Feldman sums in our DFT code (102 atoms): 575 s on 16 vCPUs (AMD EPYC)."]}